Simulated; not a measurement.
{"material": "Fm-3m Ir(111) on R-3m PtCoO₂(0001)", "family": "joints between two conductors", "design": {"substrate": "PtCoO2", "film": "Ir", "fit": 1}, "method": "One abrupt interface between two stoichiometric slabs in vacuum, at 0 K, with the film strained to the substrate. Indices are on the axes of each space group's standard setting. Each crystal was relaxed beforehand in r²SCAN+rVV10 in VASP. The learned potential PET-MAD ranked its faces and endings, and with D3 chose the arrangement, and but for magnetic metals and some other magnets set the film's thinning and inner displacements and each slab's far face, which DFT holds as they are. r²SCAN+rVV10 in our DFT code (PAW, 480 eV, dipole correction) relaxed up to 6 Å on each side of the interface, and the same atoms of each slab alone, for up to three pairs of endings. The values are those of the pair with the highest work of separation less the cost of its two cuts, which is the potential's less what the bare slabs gain in DFT.", "check_against_measurements": {"summary": "The works were compared with published values for 30 pairs. The 6 pairs of solid elements, whose values rest on estimated surface energies, were 0.27 J/m² off (root mean square), but the 24 of a metal on a carbide, nitride or boride, mostly measured as liquid drops and then raised by 28% (the median by which the solid metals' calculated surface energies exceed their liquids' measured surface tensions), were 1.3 J/m² too high on average, and their differences hardly beat predicting none (1.15 against 1.26 J/m²). The work functions of 41 faces, nearly all of elements, were 0.31 eV off, and 0.11 eV too low on average. Works between other compounds, and the distance, are unchecked. About a fifth of the library was added after this comparison: most of its magnets, ordered alloys and semimetals, every crystal of over 24 atoms, and those with Pr, Nd or a noble gas.", "properties": {"work of separation": {"bar": "missed, with an error in a change of 1.18 J/m², against a bar of 0.45 and 1.44 for predicting no change", "least_change_taken_as_resolved": "1.45 J/m²"}, "contact potential": {"bar": "missed, with an error in a change of 0.41 eV, against a bar of 0.30 and 0.82 for predicting no change", "least_change_taken_as_resolved": "0.45 eV"}}}, "warnings": ["Nothing tests whether the two crystals would react, or whether this interface could be grown. Other faces, endings or oxygen contents can give very different values."], "substrate": {"formula": "PtCoO2", "space_group": "R-3m", "lattice_lengths_A": [2.815, 2.815, 17.819], "face": "(0001)", "cells_in_the_ending": 1, "outer_planes_before_relaxing": "Pt, O at 2.0 Å, Co at 3.0 Å", "bare_work_function_eV": 5.27}, "film": {"formula": "Ir", "space_group": "Fm-3m", "lattice_lengths_A": [3.833, 3.833, 3.833], "face": "(111)", "cells_in_the_ending": 1, "outer_planes_before_relaxing": "Ir, Ir at 2.2 Å", "note": "The lattice lengths are the unstrained crystal's, and the bare levels the strained film's.", "bare_work_function_eV": 5.54}, "fit": "1 cell of Ir(111) on 1 of PtCoO₂(0001), with [1-10] along [1-210], in 6.9 Å² and 14 atoms; the film is strained by +3.9% and +3.9% in the plane and −1.7% along its normal", "values": {"work_of_separation_J_per_m2": 6.18, "shortest_distance_across_A": 2.74, "contact_potential_eV": 0.27}, "standard_errors": {}, "definitions": {"work_of_separation_J_per_m2": "The energy to part the interface into two relaxed slabs, with the film still strained.", "shortest_distance_across_A": "The shortest distance between an atom of the substrate and one of the film.", "contact_potential_eV": "The film's work function less the substrate's, on the bare faces that join."}, "search": ["the learned potential PET-MAD, with D3's dispersion, relaxed 32 placings of 2 pairs of endings, and has a work of separation of 6.11 J/m² for this one", "PtCoO₂ ends, before relaxing and in one cell of its face, in Pt, O at 2.0 Å, Co at 3.0 Å"], "other_endings": [], "bonding": "shortest distance across 2.74 Å (Ir–Pt, the film's atom first); contacts within 1.17 times their covalent radii and 0.7 Å of both atoms' shortest: Ir–Pt 43.7 per nm² at 2.74–2.76 Å", "structure": {"cell_A": [[2.815, 0.0, 0.0], [-1.408, 2.438, 0.0], [0.0, 0.0, 35.84]], "symbols": "O Co O Pt O Co O Pt Ir Ir Ir Ir Ir Ir", "substrate_atoms": 8, "positions_from_the_learned_potential_A": [[1.41, 0.81, 6.51], [0.0, 1.62, 7.38], [-1.41, 2.44, 8.37], [1.41, 2.44, 10.34], [0.0, 0.0, 12.35], [1.41, 0.82, 13.31], [-0.0, 1.63, 14.27], [0.0, 1.62, 16.35], [0.01, 1.62, 29.33], [-1.4, 2.44, 27.23], [1.41, 0.81, 25.06], [0.0, 1.62, 22.86], [-1.41, 2.44, 20.68], [1.41, 0.81, 18.54]], "relaxed_positions_A": [[1.41, 0.81, 6.51], [0.0, 1.62, 7.38], [-1.41, 2.44, 8.37], [1.41, 2.44, 10.34], [-0.0, -0.0, 12.35], [1.41, 0.81, 13.31], [-0.0, 1.63, 14.27], [-0.02, 1.64, 16.36], [0.03, 1.61, 29.33], [-1.38, 2.42, 27.23], [1.43, 0.8, 25.06], [0.01, 1.62, 22.88], [-1.4, 2.44, 20.7], [1.41, 0.81, 18.57]], "largest_force_eV_per_A": 0.031}, "run_times": ["structure search with the learned potential PET-MAD and D3 (14 atoms): 101 s on 16 vCPUs (AMD EPYC).", "r²SCAN+rVV10 relaxation of a slab in our DFT code, 3 runs (6 to 14 atoms): 23 to 46 s each on 16 vCPUs (AMD EPYC, Intel Xeon).", "r²SCAN+rVV10 single point of a slab in our DFT code, 3 runs (6 to 14 atoms): 8 to 26 s each on 16 vCPUs (AMD EPYC, Intel Xeon)."]}